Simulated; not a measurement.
{"formula": "Mg3ZnAl3Ge2", "space_group": "P-62m", "property": "optical response and colour of a metal", "method": {"name": "r²SCAN", "program": "dft", "known_error": "In our tests on 21 metals, its reflectance near 633 nm missed the measured one by 4 percentage points in the median, but by 19 to 28 in copper, TiN and AuAl₂, and in an earlier test by 38 in VN."}, "notes": ["The spectrum is that of independent particles, without local fields or spin–orbit coupling. The free electrons' damping isn't calculated, but taken as 0.1 eV. The transitions between bands are smeared by 0.1 eV, and their lifetimes, which would smooth peaks and dips, are left out.", "A reflectance is a flat surface's at normal incidence, and the colour is that of its mirror reflection in daylight. They and ε are means over polarisations. The film is free-standing and has that mean ε, and the sunlight is AM1.5G. The sphere is far smaller than the wavelength, and a value for a range is a mean over photon energy. The dip is the lowest clear local minimum from 390 to 750 nm, and its place is only rough.", "The lowest plasmon is taken as the first energy at which ε₁ rises through zero with an ε₂ under 2, or under 5 if that zero is sharp. The strongest peak of energy loss can lie far higher. Over 8 eV ε₁ often grazes zero, so the plasmon can be many eV wide, and another zero could have counted. Its energy hasn't been tested against measurement."], "values": {"unscreened_plasma_energy_of_free_electrons_eV": 4.28, "polarisation_of_plasmon_and_onset": "none, as they are those of the mean ε", "lowest_plasmon_eV": 14.88, "interband_onset_eV": null, "reflectance_percent": {"450 nm": 70, "550 nm": 62, "633 nm": 60, "650 nm": 60}, "permittivity_at_633_nm": {"ε1": 6.5, "ε2": 41}, "dip_in_reflectance": {"wavelength_nm": 610, "reflectance_percent": 59}, "interband_ε2": {"0.5 eV": 88, "0.75 eV": 25, "1 eV": 12, "1.25 eV": 29, "1.5 eV": 40, "2 eV": 41, "3 eV": 23, "5 eV": 4.7}, "colour_CIELAB": {"L*": 83, "a*": -1, "b*": -6, "C*": 7}, "sunlight_absorbed_by_an_opaque_piece_percent": 36, "daylight_through_a_10_nm_film_percent": 9, "width_of_hyperbolic_range_eV": 0.0, "absorption_of_a_small_sphere_in_water_um2_per_um3": {"400 to 700 nm": 7.0, "700 to 1350 nm": 3.5}, "mean_interband_ε2_from_800_to_2500_nm": 31}, "structure": {"cell": {"a": 6.728, "c": 4.099}, "sites": [["Mg", "3f", 0.4089, 0, 0], ["Zn", "1a", 0, 0, 0], ["Al", "3g", 0.7555, 0, 0.5], ["Ge", "2d", "1/3", "2/3", 0.5]], "relaxed_in": "r²SCAN", "starting_structure": "a calculated one from the Alexandria database"}, "ground_state": {"method": "r²SCAN", "program": "dft", "energy_above_hull_meV_per_atom": 57, "magnetic_order": "none"}, "notes_on_the_results": {"notes": ["The free electrons' plasma energy is 4.28 eV (4.2 across c and 4.3 along c). The mean ε₁ first rises through zero at 0.97 eV, but with an ε₂ of 15 that is too damped to count as a plasmon. The lowest zero that is sharp, or has little loss, is the plasmon at 14.88 eV.", "Up to 8 eV, the mean ε₂ of the transitions between bands has a local peak of 42 at 1.6 eV. It is already over 1 at 0.3 eV, the lowest energy that is looked at, so no onset is given. A clear window, in which it stays under 1 just above the plasmon, is looked for only where the plasmon lies under 5 eV.", "At 633 nm, by axis, ε is 8.7 + 54i across c and 2.0 + 14i along c. Depending on the polarisation, it reflects 66% across c and 46% along c, a contrast of 20 points.", "Between 0.5 and 5 eV, a small sphere of it in water absorbs with its most prominent peak at 0.97 eV, where its cross-section for each volume is 6.3 μm² per μm³ and ε is −2.9 + 15i for the polarisation that absorbs most. By 5 eV that cross-section has risen further, to 49. The sphere's plasmon needs ε₁ near −3.5 and a small ε₂.", "From 2.07 eV to 2.63 eV, ε₁ is negative for one polarisation and positive for another, and that is the widest of several such stretches. But to count as hyperbolic it has to be larger in size than ε₂ in both, and no such range is 0.05 eV wide. Within that stretch it comes nearest at 2.47 eV, where ε is −21 + 42i across c and 17 + 36i along c."]}, "run_times": {"this_property": ["r²SCAN single point with independent-particle optics (9 atoms, 539 k-points, 89 bands, k·p interpolation between the k-points): 53 s on 4 vCPUs (AMD EPYC)."]}}